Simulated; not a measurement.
{"formula": "NiSe2", "space_group": "Pnnm", "property": "lattice thermal conductivity", "of": {"temperature_K": 300}, "method": {"name": "the phonons' Boltzmann equation with three-phonon, four-phonon and isotope scattering but none by spins, and wave-like tunnelling between branches, on forces from r²SCAN", "program": "The DFT code, phono3py 4.13 and FourPhonon 1.3, with our own scripts for the force constants", "known_error": "In our test of r²SCAN near 300 K on 44 crystals that are bonded in three dimensions, it lay typically 13% above single crystals' measured values and 50% above polycrystals', and one in ten was off by a factor of 2. None of those was a metal or a magnet, or held hydrogen."}, "notes": ["The conductivity is a mean over directions, for the perfect lattice as it is at 0 K, whether or not that survives to this temperature.", "The force constants were fitted to the forces in 40 randomly displaced supercells, with Born charges found by perturbation theory with PBEsol+U, on the crystal as relaxed in that, with a U of 6.2 eV on Ni.", "The strongest bonds set the cubic forces' share, which says little of a loosely held atom.", "The carriers' medians are weighted by the heat that each mode carries, and that of the free path needn't be the product of the other two. These medians follow whichever modes still carry the heat, so more scattering can raise them.", "Branches are counted from the lowest at each wavevector.", "The phonons' mesh has 1,989 wavevectors, and a listed mode's share of the heat is that of all its equivalent wavevectors together. The modes nearest Γ also stand for the longer waves that the mesh misses, so their shares, and those of the lowest frequencies, depend on the mesh.", "Tunnelling between branches is in the conductivity, and is left out of the shares of the heat and of the medians.", "The grains' walls are taken to scatter every phonon. The values by axis within one grain have the bulk crystal's tunnelling.", "The heat capacity and the diffusivity too are the vibrations' alone.", "Wavevectors q are in the reciprocal axes of the conventional cell.", "The remaining notes are on the crystal's structure and ground state.", "r²SCAN's large moments can open a gap in a chalcogenide or pnictide of Fe, Co or Ni that is really a metal, as FeSe is, though a real gap may also be over twice as wide.", "r²SCAN can choose the wrong magnetic order, or give one to a crystal that really has none."], "caution": "The crystal's structure or ground state is in some doubt; see the notes after the results.", "structure": {"cell": {"a": 4.946, "b": 6.053, "c": 3.74}, "sites": [["Ni", "2a", 0, 0, 0], ["Se", "4g", 0.1948, 0.3817, 0]], "relaxed_in": "r²SCAN", "starting_structure": "a calculated one from the Materials Project"}, "values": {"conductivity_W_per_m_K": 11, "conductivity_by_axis_W_per_m_K": {"a": 9.8, "b": 10, "c": 12}, "isotopically_pure_conductivity_W_per_m_K": 12, "conductivity_in_100_nm_grains_W_per_m_K": 7.6, "conductivity_by_axis_within_one_100_nm_grain_W_per_m_K": {"a": 6.8, "b": 7.3, "c": 8.7}, "frequency_below_which_heat_is_carried_in_100_nm_grains_cm-1": {"50%": 94, "90%": 149}, "percent_of_heat_by_the_lowest_three_branches_in_100_nm_grains": 59, "lattice_thermal_diffusivity_mm2_per_s": 5.1, "isochoric_heat_capacity_MJ_per_m3_K": 2.11, "heat_carriers": {"median_free_path_nm": 26, "median_speed_km_per_s": 2.3, "median_lifetime_ps": 12, "percent_of_heat_capacity_that_carries_half_the_heat": 5.0}, "frequency_below_which_heat_is_carried_cm-1": {"50%": 84, "90%": 143}, "percent_of_heat_by_frequency_cm-1": {"0 to 20": 4, "20 to 40": 14, "40 to 60": 13, "60 to 80": 15, "80 to 100": 20, "100 to 120": 13, "120 to 140": 9, "140 to 160": 8, "over 160": 4}, "percent_of_heat_by_branch": {"1": 22, "2": 22, "3": 23, "4": 10, "5": 5, "6": 2, "7 to 18": 15}, "modes_that_carry_the_most_heat": [{"branch": 3, "at": "q = (1/13, 0, 0)", "equivalent_wavevectors": 2, "frequency_cm-1": 26, "speed_km_per_s": 5.0, "lifetime_ps": 120, "percent_of_heat": 1.7}, {"branch": 1, "at": "q = (0, 1/9, 0)", "equivalent_wavevectors": 2, "frequency_cm-1": 14, "speed_km_per_s": 2.4, "lifetime_ps": 380, "percent_of_heat": 1.6}, {"branch": 2, "at": "q = (0, 0, 1/17)", "equivalent_wavevectors": 2, "frequency_cm-1": 13, "speed_km_per_s": 2.6, "lifetime_ps": 340, "percent_of_heat": 1.3}, {"branch": 3, "at": "q = (0, 1/9, 1/17)", "equivalent_wavevectors": 4, "frequency_cm-1": 36, "speed_km_per_s": 4.4, "lifetime_ps": 57, "percent_of_heat": 1.3}, {"branch": 1, "at": "q = (1/13, 0, 1/17)", "equivalent_wavevectors": 4, "frequency_cm-1": 21, "speed_km_per_s": 2.8, "lifetime_ps": 150, "percent_of_heat": 1.2}, {"branch": 3, "at": "q = (1/13, 1/9, 1/17)", "equivalent_wavevectors": 8, "frequency_cm-1": 44, "speed_km_per_s": 4.6, "lifetime_ps": 28, "percent_of_heat": 1.2}, {"branch": 3, "at": "q = (1/13, 1/9, 0)", "equivalent_wavevectors": 4, "frequency_cm-1": 40, "speed_km_per_s": 4.9, "lifetime_ps": 33, "percent_of_heat": 0.9}, {"branch": 3, "at": "q = (0, 0, 1/17)", "equivalent_wavevectors": 2, "frequency_cm-1": 23, "speed_km_per_s": 4.4, "lifetime_ps": 64, "percent_of_heat": 0.8}], "heat_capacity_weighted_anharmonic_linewidth_percent_of_frequency": 0.71, "cubic_forces_at_classical_thermal_displacements_percent_of_harmonic": 18, "four_phonon_percent_of_heat_carrying_phonons_scattering": 10, "tunnelling_percent_of_conductivity": 1}, "ground_state": {"method": "r²SCAN", "program": "dft", "energy_above_hull_meV_per_atom": 0, "magnetic_order": "antiferromagnetic"}, "notes_on_the_results": {"notes": ["The forces are those of the antiferromagnetic state that was calculated, at 0 K. Its spins then have less symmetry than the crystal, so the fit averages the force constants over their domains, and misses the harmonic forces by 4.1%. Heat that the spins carry is left out, and so is their scattering of phonons. That scattering would lower the lattice's part, above all where the spins are disordered. In our test at 300 K, MnF₂, MnO and MnTe, and NiO and Fe₂O₃ with a U, came out at 0.7 to 1.4 times their measured conductivities, but Cr₂O₃ at 3.4 times.", "The conductivity would be 16% higher without four-phonon scattering, and 2% lower in the relaxation-time approximation.", "Our own correction for the longest sound waves, which phono3py's mesh samples poorly, gives 6% of the conductivity.", "By the fitted force constants, the lowest optical mode at Γ is 90 cm⁻¹, moving the atoms mostly along c, with 62% of its kinetic energy on Se and 38% on Ni; and the lowest mode of the waves that double the cell, at q = (0, 1/2, 0), is 62 cm⁻¹, moving the atoms mostly along c, with 69% of its kinetic energy on Se and 31% on Ni.", "A separate calculation of its harmonic spectrum, by frozen waves, found no imaginary mode at its own wavevectors.", "The remaining notes are on the crystal's structure and ground state.", "A non-collinear magnetic order, of which none was calculated, is likely to be lower.", "In its magnetic order, a distortion strains the crystal by up to 0.4% and shifts atoms by up to 0.03 Å, which is averaged out in the structure that is given."]}, "run_times": {"this_property": ["Drawing of randomly displaced supercells: 1 s on 4 vCPUs (AMD EPYC).", "r²SCAN single point, 42 runs (spin-polarised): from 2.5 min (120 atoms, 8 k-points) to 16 min (120 atoms, 12 k-points) on 16 vCPUs, summing to 3.4 h.", "r²SCAN single point, 2 runs (120 atoms, 30 k-points, spin-polarised): 8.0 to 8.8 min each on 32 vCPUs (AMD EPYC).", "PBEsol+U single point (24 atoms, 24 k-points, spin-polarised): 21 s on 4 vCPUs (AMD EPYC).", "PBEsol+U single point, 2 runs (24 atoms, 96 k-points, spin-polarised): 18 to 23 s each on 16 vCPUs (AMD EPYC).", "PBEsol+U relaxation (24 atoms, 40 k-points, spin-polarised, 5 steps): 23 s on 16 vCPUs (AMD EPYC).", "PBEsol+U single point with band energies, 4 runs (24 atoms, 96 k-points, spin-polarised): from 24 s (bands at 15 k-points) to 57 s (bands at 110 k-points) on 16 vCPUs (AMD EPYC), summing to 2.5 min.", "PBEsol+U DFPT permittivity and Born charges with their ground state (24 atoms, 96 k-points, spin-polarised): 3.4 h on 32 vCPUs (Intel Xeon).", "phono3py and FourPhonon, phonon Boltzmann transport with three-phonon scattering and randomly sampled four-phonon processes, after a fit of force constants to given forces (6 atoms, 1,989 three-phonon q-points): 3.3 min on 16 vCPUs (AMD EPYC).", "Together these used 174 vCPU-hours."]}}